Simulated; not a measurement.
{"property": "core-level binding energies and their shifts (XPS)", "surface": "bare NiSi(010), in the setting Pnma, whose b is the shortest axis", "species": "pyridine (pyridine), adsorbed whole. Its N is bonded to 1 Si of the surface; 2 of its C are each bonded to 1 Ni of the surface; 2 of its C are each bonded to 1 Si of the surface.", "structure_from": "r²SCAN+rVV10 in our DFT code relaxed it, after a search with a learned potential. It's the lowest structure found in which the adsorbate stays whole, and its reactions, which may lead lower, weren't searched for. In that functional it lies at -2.24 eV from the clean slab and the free adsorbate.", "series": ["Core levels after adsorption of aromatic rings on bare NiSi(010), in the setting Pnma, whose b is the shortest axis, changing the ring", "Core levels after adsorption of pyridine on bare silicides and aluminides, changing the compound"], "slab": "The slab was cut from the bulk crystal, with 5 atomic layers. The lowest 2 are held at the bulk's places. Here its cell has 40 Ni, 40 Si, 5 C, N and 5 H in all, on 1.13 nm², which makes 0.89 of the added species per nm². This five-layer slab takes a (1×2) distortion of up to 0.5 Å, which is calculated and not a measured one, and an adsorbate can change it. The clean face is metastable, as a rearranged form of a slab of 80 atoms lies about 0.1 eV lower in r²SCAN+rVV10.", "definition": "A binding energy is the energy that takes one electron out of that atom's core shell, with the other electrons relaxed and the nuclei held, as in the main line of an X-ray photoelectron spectrum (XPS). It counts from the Fermi level. For a shift from a gas, the clean face's work function is added. A shift is this line less the other, so that a positive one is a higher binding energy. Its initial-state part is the change in the depth of the shell's Kohn–Sham level without a hole, and its final-state part is the rest, which is negative where the hole is better screened. Satellites, multiplets and vibrations are left out.", "method": "Plane-wave PAW DFT in VASP 6.6.1, in r²SCAN, RPBE and PBEsol, all on that one structure, with a cutoff of 450 eV, real-space projectors, Gaussian smearing of 0.15 eV, a shifted 3×3 mesh, and the Coulomb kernel cut off across the vacuum. The PAW files are Ni, Si_GW, C, N_GW and H. Each energy is the difference of two self-consistent total energies, with and without the hole (ΔSCF). The hole is spherical and has no spin, and the rest of the core is frozen. The runs have no spin. The electron goes to the Fermi level. Our own classical correction, for a charge and its mirror image with the calculated dipole, takes out the repulsion of the hole's periodic images. Charges are Bader's, from critic2, and count the hole's own. They're only a rough guide to a shift, since a hole makes its atom's basin swell, and the border between two atoms of one element moves easily. So a species' gain of Bader electrons overstates what the hole draws from the slab, most of all where its atom is bonded to the surface. A bond here is a distance within about 0.4 Å of the sum of two covalent radii.", "scale": "The calculation gives only differences, so each functional is made to match one measured line of each element, which no shift depends on: N 1s at 405.52 eV in NH3 gas (as given by Jana and Herbert, 2023); C 1s at 290.84 eV in CH4 gas (as given by Wang and Chong, 2025); Ni 2p3/2 at 852.8 eV from the Fermi level in NiAl (as given by Hsu et al., 1988); Si 2p3/2 at 107.1 eV in SiH4 gas (our estimate from the 107.3 eV that Ozaki et al., 2016 give for Si 2p, which we take for the doublet's centre).", "known_errors": "Our lab check was on faces of metals, clean and with atoms or small molecules. r²SCAN missed 19 measured shifts of the substrate's own top atoms by 0.07 eV on average, or 20% of their mean size (RPBE by 0.06 eV and PBEsol by 0.06 eV), and by 0.1 at most, and had the right sign in 15 of the 15 of 0.2 eV or more. It missed 34 binding energies by 0.20 eV on average, or 0.05% (RPBE by 0.26 eV and PBEsol by 0.27 eV), and by 0.7 at most. In a change of those from one species or surface to another it missed by 0.29 eV, or 23% of the changes' mean size. That met our own marks. It had no case like this one, with such a species on this sort of substrate, so these values' errors may be larger. The scale of Ni is set in a metallic crystal, and carries over to other materials less well. On such scales r²SCAN's binding energies of gases were off from measurements by -0.1 to +0.1 eV for Sn, -1.2 to -0.3 eV for Ti, -1.1 to -0.3 eV for Cr, +0.3 to +0.4 eV for Fe and +0.2 to +0.9 eV for Co (at most 0.3%), and no other element was tested. A distance between such a line and another element's has that error too, and shifts between like compounds should be surer. On the molecules by which we chose the PAW files, r²SCAN's shifts differed on average from those of all-electron PySCF, whose whole core relaxes, by 0.04 eV for N (1%; 8 molecules; 0.02 eV in the final-state part alone), 0.05 eV for C (1%; 10 molecules; 0.03 eV in the final-state part alone), 0.08 eV for Ni (8%; 3 molecules; 0.23 eV in the final-state part alone) and 0.18 eV for Si (7%; 6 molecules; 0.11 eV in the final-state part alone). In tests on Al, Cu or Ru, a line moved by 0.02 eV on average and 0.07 at most with the holes twice as far apart, at the same coverage (6 holes, in PBEsol); by 0.01 eV on average and 0.02 at most with a finer k-mesh (6 holes, in PBEsol); by 0.04 eV on average and 0.14 at most with a cutoff of 600 eV and exact projectors (6 holes, in r²SCAN). At the top of a tall species the holes' distance moved one by 0.11 eV. No thicker slab of a metal was tested. No shift of a surface species from a free molecule was checked against measurements, and such a one also has the error of the face's vacuum level. The lines are for this coverage, and include the field of the species in the other cells. In three PBEsol tests outside metals, a quarter of the coverage moved a line by 0.14 to 0.37 eV, or 14 to 27% of the species' change to the vacuum level. A line also depends on its structure: bonds 0.02 Å shorter moved one molecule's Hf 4f by 0.22 eV.", "substrate": {"about": "Its own lines are of a hole in a supercell of 96 atoms of the bulk crystal, at the slab's calculated lattice. The scales' crystals have lattices of their own, so even a pure metal's line can differ a little from the one that sets its scale.", "binding_energy_eV": {"Ni 2p3/2": {"r²SCAN": 853.74, "RPBE": 853.68, "PBEsol": 853.66}, "Si 2p3/2": {"r²SCAN": 99.57, "RPBE": 99.68, "PBEsol": 99.77}}, "clean_face's_work_function_eV": {"r²SCAN": 4.72, "RPBE": 4.54, "PBEsol": 4.73}, "work_function_with_the_species_in_r²SCAN_eV": 3.93}, "lines": [{"line": "N 1s", "atom": "N1", "which_is": "N in pyridine, bonded to 2 C, and to Si of the surface", "atoms_like_it_with_itself": 1, "bond_lengths_ang": {"C": [1.34, 1.49], "surface Si": [1.83]}, "height_over_the_clean_face's_outermost_heavy_atom_ang": 1.5, "binding_energy_eV": {"r²SCAN": 398.88, "RPBE": 398.84, "PBEsol": 398.99}, "shifts": [{"from": "free pyridine's N bonded to 2 C", "eV": {"r²SCAN": -0.98, "RPBE": -1.11, "PBEsol": -0.96}, "initial-state_part_in_r²SCAN_eV": 2.2, "final-state_part_in_r²SCAN_eV": -3.18}], "in_r²SCAN": {"bader_charge_without_and_with_the_hole_e": [-1.51, -1.35], "species'_gain_of_bader_electrons_with_the_hole": 0.69, "correction_for_the_hole's_images_already_included_eV": 0.0}}, {"line": "C 1s", "atom": "C2", "which_is": "C in pyridine, bonded to H, N and C, and to Si of the surface", "atoms_like_it_with_itself": 1, "bond_lengths_ang": {"H": [1.1], "N": [1.49], "C": [1.5], "surface Si": [2.04]}, "height_over_the_clean_face's_outermost_heavy_atom_ang": 1.7, "binding_energy_eV": {"r²SCAN": 285.24, "RPBE": 285.22, "PBEsol": 285.32}, "shifts": [{"from": "free pyridine's C bonded to H, N and C", "eV": {"r²SCAN": -1.38, "RPBE": -1.46, "PBEsol": -1.34}, "initial-state_part_in_r²SCAN_eV": 1.32, "final-state_part_in_r²SCAN_eV": -2.7}], "in_r²SCAN": {"bader_charge_without_and_with_the_hole_e": [-0.17, -0.93], "species'_gain_of_bader_electrons_with_the_hole": 0.65, "correction_for_the_hole's_images_already_included_eV": -0.01}}, {"line": "C 1s", "atom": "C3", "which_is": "C in pyridine, bonded to H and 2 C, and to Ni of the surface", "atoms_like_it_with_itself": 2, "bond_lengths_ang": {"H": [1.08], "C": [1.39, 1.48], "surface Ni": [2.1]}, "height_over_the_clean_face's_outermost_heavy_atom_ang": 2.2, "binding_energy_eV": {"r²SCAN": 284.53, "RPBE": 284.52, "PBEsol": 284.61}, "shifts": [{"from": "free pyridine's C bonded to H and 2 C (the one at 291.01 eV in r²SCAN, 1.39 and 1.39 Å from its heavy neighbours)", "eV": {"RPBE": -1.85, "PBEsol": -1.75}, "initial-state_part_in_r²SCAN_eV": 1.1, "final-state_part_in_r²SCAN_eV": -2.86}], "in_r²SCAN": {"bader_charge_without_and_with_the_hole_e": [-0.13, -1.23], "species'_gain_of_bader_electrons_with_the_hole": 0.79, "correction_for_the_hole's_images_already_included_eV": -0.01}}, {"line": "C 1s", "atom": "C4", "which_is": "C in pyridine, bonded to H and 2 C, and to Si of the surface", "atoms_like_it_with_itself": 1, "bond_lengths_ang": {"H": [1.09], "C": [1.4, 1.48], "surface Si": [2.15]}, "height_over_the_clean_face's_outermost_heavy_atom_ang": 2.1, "binding_energy_eV": {"r²SCAN": 284.8, "RPBE": 284.76, "PBEsol": 284.83}, "shifts": [{"from": "free pyridine's C bonded to H and 2 C (the one at 290.70 eV in r²SCAN, 1.39 and 1.39 Å from its heavy neighbours)", "eV": {"r²SCAN": -1.19, "RPBE": -1.33, "PBEsol": -1.25}, "initial-state_part_in_r²SCAN_eV": 1.43, "final-state_part_in_r²SCAN_eV": -2.62}], "in_r²SCAN": {"bader_charge_without_and_with_the_hole_e": [-0.21, -1.37], "species'_gain_of_bader_electrons_with_the_hole": 0.67, "correction_for_the_hole's_images_already_included_eV": -0.01}}, {"line": "C 1s", "atom": "C5", "which_is": "C in pyridine, bonded to H, N and C", "atoms_like_it_with_itself": 1, "bond_lengths_ang": {"H": [1.09], "N": [1.34], "C": [1.4]}, "height_over_the_clean_face's_outermost_heavy_atom_ang": 1.9, "binding_energy_eV": {"r²SCAN": 285.06, "RPBE": 284.96, "PBEsol": 285.07}, "shifts": [{"from": "free pyridine's C bonded to H, N and C", "eV": {"r²SCAN": -1.55, "RPBE": -1.71, "PBEsol": -1.59}, "initial-state_part_in_r²SCAN_eV": 1.9, "final-state_part_in_r²SCAN_eV": -3.45}], "in_r²SCAN": {"bader_charge_without_and_with_the_hole_e": [0.42, -0.76], "species'_gain_of_bader_electrons_with_the_hole": 0.91, "correction_for_the_hole's_images_already_included_eV": 0.0}}, {"line": "Ni 2p3/2", "atom": "Ni6", "which_is": "surface Ni bonded to 4 Si, and to 2 C of the species", "atoms_like_it_with_itself": 1, "bond_lengths_ang": {"Si": [2.26, 2.3, 2.36, 2.36], "species C": [2.1, 2.18]}, "height_over_the_clean_face's_outermost_heavy_atom_ang": 0.2, "binding_energy_eV": {"r²SCAN": 853.21, "RPBE": 853.17, "PBEsol": 853.17}, "shifts": [{"from": "the substrate's own line", "eV": {"r²SCAN": -0.53, "RPBE": -0.5, "PBEsol": -0.49}, "initial-state_part_in_r²SCAN_eV": -0.56, "final-state_part_in_r²SCAN_eV": 0.03}], "in_r²SCAN": {"bader_charge_without_and_with_the_hole_e": [-0.3, 0.03], "correction_for_the_hole's_images_already_included_eV": 0.0}}, {"line": "Si 2p3/2", "atom": "Si7", "which_is": "surface Si bonded to 4 Ni and Si, and to C of the species", "atoms_like_it_with_itself": 2, "bond_lengths_ang": {"Ni": [2.33, 2.35, 2.44, 2.51], "Si": [2.44], "species C": [2.04]}, "height_over_the_clean_face's_outermost_heavy_atom_ang": 0.1, "binding_energy_eV": {"r²SCAN": 99.41, "RPBE": 99.5, "PBEsol": 99.62}, "shifts": [{"from": "the substrate's own line", "eV": {"r²SCAN": -0.16, "RPBE": -0.18, "PBEsol": -0.14}, "initial-state_part_in_r²SCAN_eV": -0.18, "final-state_part_in_r²SCAN_eV": 0.02}], "in_r²SCAN": {"bader_charge_without_and_with_the_hole_e": [0.72, -0.2], "range_of_the_like_atoms'_initial-state_shifts_from_this_one_eV": [0.0, 0.3], "correction_for_the_hole's_images_already_included_eV": 0.0}}, {"line": "Si 2p3/2", "atom": "Si8", "which_is": "surface Si bonded to 4 Ni and Si, and to N of the species", "atoms_like_it_with_itself": 1, "bond_lengths_ang": {"Ni": [2.23, 2.3, 2.39, 2.49], "Si": [2.51], "species N": [1.83]}, "height_over_the_clean_face's_outermost_heavy_atom_ang": 0.0, "binding_energy_eV": {"r²SCAN": 99.76, "RPBE": 99.83, "PBEsol": 99.92}, "shifts": [{"from": "the substrate's own line", "eV": {"r²SCAN": 0.19, "RPBE": 0.15, "PBEsol": 0.16}, "initial-state_part_in_r²SCAN_eV": 0.06, "final-state_part_in_r²SCAN_eV": 0.13}], "in_r²SCAN": {"bader_charge_without_and_with_the_hole_e": [0.92, 0.2], "correction_for_the_hole's_images_already_included_eV": 0.0}}], "agreement_of_the_functionals": {"shifts_whose_sign_they_agree_on": 8, "shifts_whose_sign_they_disagree_on": 0, "their_mean_span": "0.10 eV, or 10% of the shifts' mean size"}, "clean_face's_top_atoms'_binding_energies_in_r²SCAN_eV": ["Si bonded to 4 Ni and Si, 0.0 Å deep: 98.99", "Ni bonded to 4 Si, 0.0 Å deep: 852.90", "Si bonded to 5 Ni, 0.0 Å deep: 99.49", "Ni bonded to 5 Si, 0.1 Å deep: 852.82", "Ni bonded to 6 Si, 1.4 Å deep: 853.49", "Si bonded to 6 Ni and Si, 1.7 Å deep: 99.35", "Ni bonded to 6 Si, 2.0 Å deep: 853.55"], "structure": {"about": "In Å, with z along the outward normal. The atoms with lines are numbered, and the rest of the species and the slab's nearest atoms follow.", "cell_ang": [[10.179, 0.0, 0.0], [0.0, 11.095, 0.0], [0.0, 0.0, 20.0]], "atoms": ["N1 0.00 0.00 0.00", "C2 -0.97 1.12 0.19", "C3 1.09 2.51 0.71", "C4 1.94 1.31 0.62", "C5 1.27 0.09 0.40", "Ni6 0.79 3.18 -1.27", "Si7 -2.27 1.53 -1.33", "Si8 -0.16 -1.07 -1.47", "C -0.27 2.41 0.48", "H 1.50 3.40 1.17", "H -0.92 3.22 0.82", "H -1.60 0.84 1.05", "H 1.85 -0.83 0.35", "H 2.88 1.28 1.17", "Si 2.47 1.62 -1.44", "Ni -1.76 -2.63 -1.49", "Si 1.76 4.05 -3.11", "Ni -1.57 -0.02 -2.95", "Ni -4.11 2.95 -1.49", "Si -0.59 2.27 -2.95", "Si 0.08 5.41 -1.55", "Ni 0.83 -3.25 -1.60", "Ni -1.67 3.88 -1.62", "Ni 0.96 0.59 -2.95", "Ni -4.08 0.54 -2.77", "Si 1.84 -1.61 -2.89", "Ni 3.43 3.75 -1.64", "Ni 3.38 -2.48 -1.52", "Si -0.73 -3.51 -3.21", "Si -3.25 4.04 -3.19", "Si 0.04 -0.56 -4.71", "Si -2.52 1.12 -4.69", "Si -3.19 -1.64 -2.93", "Ni 0.91 2.62 -4.74"]}, "run_times": ["the ground state of a slab in VASP, in PBEsol and then RPBE and then r²SCAN (91 atoms): 1,480 s on 16 vCPUs (AMD EPYC).", "a core hole of a slab in VASP, in PBEsol and then RPBE and then r²SCAN, 8 runs (91 atoms): 1,230 to 2,383 s each on 16 vCPUs (AMD EPYC, Intel Xeon)."]}